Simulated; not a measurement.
{"formula": "BaAu2Sb2", "space_group": "P4/nmm", "property": "electric field gradients and quadrupole couplings", "method": {"name": "r²SCAN+rVV10", "program": "dft", "known_error": "These runs use's own PAW data, which differ from the ground state's."}, "notes": ["The gradients are for atoms at rest. Vzz is the tensor's principal value of largest size. A coupling is the size of eQVzz/h, for the isotope's tabulated quadrupole moment Q (Stone, IAEA, INDC(NDS)-0833, 2021). A site's number counts its element's sites in the structure's order.", "Spin–orbit coupling is left out, which can move the gradients at and beside Au and Sb. In our tests it moved some heavy elements' by next to nothing, and Bi's in Bi₂Se₃ by over half."], "caution": "Some of these results are doubtful; see the notes after them.", "structure": {"origin_choice": 2, "cell": {"a": 4.922, "c": 10.891}, "sites": [["Ba", "2c", 0.25, 0.25, 0.2407], ["Au", "2a", 0.75, 0.25, 0], ["Au", "2c", 0.25, 0.25, 0.6261], ["Sb", "2b", 0.75, 0.25, 0.5], ["Sb", "2c", 0.25, 0.25, 0.8741]], "relaxed_in": "r²SCAN+rVV10", "starting_structure": "a calculated one from the Open Quantum Materials Database"}, "values": {"sites": {"Ba": {"Vzz_1e21_V_per_m2": 0.81, "asymmetry": 0.0, "isotope": "137Ba", "quadrupole_coupling_size_MHz": 4.63, "highest_NQR_line_MHz": 2.32}, "Au1": {"Vzz_1e21_V_per_m2": -5.31, "asymmetry": 0.0, "Vzz_axis": "along c", "isotope": "197Au", "quadrupole_coupling_size_MHz": 70.2, "highest_NQR_line_MHz": 35.1}, "Au2": {"Vzz_1e21_V_per_m2": -7.72, "asymmetry": 0.0, "Vzz_axis": "along c (towards a neighbouring Sb)", "isotope": "197Au", "quadrupole_coupling_size_MHz": 102, "highest_NQR_line_MHz": 51.1}, "Sb1": {"Vzz_1e21_V_per_m2": -23.8, "asymmetry": 0.0, "isotope": "121Sb", "quadrupole_coupling_size_MHz": 313, "highest_NQR_line_MHz": 93.9}, "Sb2": {"Vzz_1e21_V_per_m2": 1.17, "asymmetry": 0.0, "isotope": "121Sb", "quadrupole_coupling_size_MHz": 15.4, "highest_NQR_line_MHz": 4.63}}}, "ground_state": {"method": "r²SCAN+rVV10", "program": "dft", "energy_above_hull_meV_per_atom": 0, "magnetic_order": "none"}, "notes_on_the_results": {"notes": ["At Au2, a coarser mesh of k-points changes the gradient by 7%.", "By Löwdin's projections in the DFT code, Au1's d orbitals hold 9.70 electrons, and dxy + dx²−y² − (dxz + dyz)/2 − dz² is 0.00, with z along the axis of Vzz; Au2's d orbitals hold 9.63 electrons, and dxy + dx²−y² − (dxz + dyz)/2 − dz² is −0.01, with z along the axis of Vzz. These counts move charge from anions to cations, so they compare only between sites with like neighbours, and to about 0.03 electron. A positive imbalance makes Vzz more positive, but uneven p orbitals, which aren't counted, often outweigh it.", "The gradient at Au1 and Au2 is less sure than the known error says. Those of linear gold(I) were 11 to 38% too small, and those of square-planar gold(III) up to 1.9 mm/s off, most of all where the measured one is near zero.", "At Ba, Sb1 and Sb2, a coarser mesh of k-points may change the gradient by up to a quarter, or by 0.04 × 10²¹ V/m² where it is small."]}, "run_times": {"this_property": ["r²SCAN+rVV10 single point with electric field gradients (10 atoms, 1,440 k-points): 1.7 min on 4 vCPUs (Intel Xeon).", "r²SCAN+rVV10 single point with electric field gradients on a coarser k-mesh as a check (10 atoms, 648 k-points): 1.8 min on 4 vCPUs (Intel Xeon).", "r²SCAN+rVV10 single point (10 atoms, 384 k-points): 35 s on 4 vCPUs (AMD EPYC).", "Together these used 16 vCPU-minutes."]}}